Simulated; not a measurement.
{"formula": "Na2CdGe2S6", "space_group": "Cc", "property": "infrared spectrum", "method": {"name": "r²SCAN, from the harmonic vibrations at Γ and the Born charges", "program": "dft", "known_error": "In our tests of r²SCAN on 200 measured infrared and Raman lines of 41 crystals, half of the frequencies were within 1.6% and nine in ten within 7%, soft ones worst, but no intensity was compared with a measurement."}, "notes": ["By symmetry, the optical modes are 31A′ + 32A″, seen in both Raman and infrared spectra.", "Only a few kinds of bond are examined in naming a mode's motion, so it may also stretch others.", "The lines are at their harmonic, transverse frequencies. Stability away from Γ wasn't calculated. Intensities are areas, averaged over directions and for a mole of the formula as it's written. A relative one has the largest as 100. Brackets give the direction of the field that is absorbed. Only the main shares of the kinetic energy are given.", "The remaining notes are on the crystal's structure and ground state.", "The gap in r²SCAN is typically 20 to 30% too narrow, by our tests."], "caution": "Some of these results are doubtful; see the notes after them.", "values": {"infrared_active_lines": 63, "strongest_line_cm-1": 338, "its_intensity_km_per_mol": 314, "total_intensity_km_per_mol": 2896, "highest_polar_longitudinal_frequency_cm-1": 448, "lines": [{"frequency_cm-1": 36, "symmetry": "A″ (∥ b)", "relative_intensity": 0, "raman_active": true, "kinetic_energy": "Cd 37%, S 33%, Ge 16%"}, {"frequency_cm-1": 46, "symmetry": "A′ (⊥ b)", "relative_intensity": 0, "raman_active": true, "kinetic_energy": "Cd 48%, S 29%, Ge 16%"}, {"frequency_cm-1": 55, "symmetry": "A″ (∥ b)", "relative_intensity": 0, "raman_active": true, "kinetic_energy": "S 45%, Ge 24%, Na 20%"}, {"frequency_cm-1": 61, "symmetry": "A″ (∥ b)", "relative_intensity": 0, "raman_active": true, "kinetic_energy": "Cd 65%, S 20%"}, {"frequency_cm-1": 64, "symmetry": "A′ (⊥ b)", "relative_intensity": 1, "raman_active": true, "kinetic_energy": "S 41%, Na 25%, Ge 23%"}, {"frequency_cm-1": 69, "symmetry": "A′ (⊥ b)", "relative_intensity": 2, "raman_active": true, "kinetic_energy": "Cd 35%, S 34%, Ge 19%"}, {"frequency_cm-1": 76, "symmetry": "A″ (∥ b)", "relative_intensity": 2, "raman_active": true, "kinetic_energy": "Cd 39%, S 33%, Na 24%"}, {"frequency_cm-1": 77, "symmetry": "A′ (⊥ b)", "relative_intensity": 0, "raman_active": true, "kinetic_energy": "Cd 35%, S 33%, Na 25%"}, {"frequency_cm-1": 77, "symmetry": "A″ (∥ b)", "relative_intensity": 0, "raman_active": true, "kinetic_energy": "Na 36%, S 24%, Cd 23%"}, {"frequency_cm-1": 82, "symmetry": "A′ (⊥ b)", "relative_intensity": 2, "raman_active": true, "kinetic_energy": "S 34%, Na 28%, Cd 26%"}, {"frequency_cm-1": 83, "symmetry": "A″ (∥ b)", "relative_intensity": 0, "raman_active": true, "kinetic_energy": "Na 39%, S 38%, Cd 16%"}, {"frequency_cm-1": 84, "symmetry": "A′ (⊥ b)", "relative_intensity": 7, "raman_active": true, "kinetic_energy": "Na 61%, S 23%"}, {"frequency_cm-1": 92, "symmetry": "A″ (∥ b)", "relative_intensity": 2, "raman_active": true, "kinetic_energy": "Na 58%, S 27%"}, {"frequency_cm-1": 96, "symmetry": "A′ (⊥ b)", "relative_intensity": 18, "raman_active": true, "kinetic_energy": "S 47%, Cd 20%, Ge 18%"}, {"frequency_cm-1": 102, "symmetry": "A″ (∥ b)", "relative_intensity": 0, "raman_active": true, "kinetic_energy": "S 42%, Ge 32%, Na 17%"}, {"frequency_cm-1": 103, "symmetry": "A′ (⊥ b)", "relative_intensity": 2, "raman_active": true, "kinetic_energy": "Na 68%, S 20%"}, {"frequency_cm-1": 105, "symmetry": "A″ (∥ b)", "relative_intensity": 0, "raman_active": true, "kinetic_energy": "S 40%, Ge 34%, Na 23%"}, {"frequency_cm-1": 114, "symmetry": "A′ (⊥ b)", "relative_intensity": 3, "raman_active": true, "kinetic_energy": "S 33%, Na 32%, Ge 30%"}, {"frequency_cm-1": 114, "symmetry": "A′ (⊥ b)", "relative_intensity": 2, "raman_active": true, "kinetic_energy": "S 40%, Ge 31%, Na 24%"}, {"frequency_cm-1": 114, "symmetry": "A″ (∥ b)", "relative_intensity": 0, "raman_active": true, "kinetic_energy": "S 66%, Ge 18%"}, {"frequency_cm-1": 124, "symmetry": "A″ (∥ b)", "relative_intensity": 8, "raman_active": true, "kinetic_energy": "Na 60%, Ge 19%, S 18%"}, {"frequency_cm-1": 134, "symmetry": "A′ (⊥ b)", "relative_intensity": 1, "raman_active": true, "kinetic_energy": "S 43%, Na 36%, Ge 15%"}, {"frequency_cm-1": 136, "symmetry": "A″ (∥ b)", "relative_intensity": 1, "raman_active": true, "kinetic_energy": "Na 50%, S 33%, Ge 15%"}, {"frequency_cm-1": 137, "symmetry": "A′ (⊥ b)", "relative_intensity": 12, "raman_active": true, "kinetic_energy": "Na 58%, S 35%"}, {"frequency_cm-1": 144, "symmetry": "A′ (⊥ b)", "relative_intensity": 8, "raman_active": true, "kinetic_energy": "S 52%, Na 41%"}, {"frequency_cm-1": 144, "symmetry": "A″ (∥ b)", "relative_intensity": 0, "raman_active": true, "kinetic_energy": "Ge 52%, S 36%"}, {"frequency_cm-1": 148, "symmetry": "A″ (∥ b)", "relative_intensity": 34, "raman_active": true, "kinetic_energy": "Na 60%, S 28%"}, {"frequency_cm-1": 151, "symmetry": "A″ (∥ b)", "relative_intensity": 9, "raman_active": true, "kinetic_energy": "Na 47%, S 39%"}, {"frequency_cm-1": 152, "symmetry": "A′ (⊥ b)", "relative_intensity": 11, "raman_active": true, "kinetic_energy": "Na 45%, S 30%, Ge 23%"}, {"frequency_cm-1": 157, "symmetry": "A″ (∥ b)", "relative_intensity": 4, "raman_active": true, "kinetic_energy": "S 68%, Na 24%"}, {"frequency_cm-1": 160, "symmetry": "A′ (⊥ b)", "relative_intensity": 28, "raman_active": true, "kinetic_energy": "S 63%, Na 22%"}, {"frequency_cm-1": 172, "symmetry": "A′ (⊥ b)", "relative_intensity": 4, "raman_active": true, "kinetic_energy": "S 46%, Ge 26%, Na 21%"}, {"frequency_cm-1": 177, "symmetry": "A″ (∥ b)", "relative_intensity": 0, "raman_active": true, "kinetic_energy": "S 40%, Ge 39%"}, {"frequency_cm-1": 193, "symmetry": "A′ (⊥ b)", "relative_intensity": 90, "raman_active": true, "kinetic_energy": "S 49%, Ge 28%, Na 21%"}, {"frequency_cm-1": 195, "symmetry": "A″ (∥ b)", "relative_intensity": 1, "raman_active": true, "kinetic_energy": "S 59%, Na 30%"}, {"frequency_cm-1": 202, "symmetry": "A′ (⊥ b)", "relative_intensity": 20, "raman_active": true, "kinetic_energy": "S 72%, Na 24%"}, {"frequency_cm-1": 206, "symmetry": "A″ (∥ b)", "relative_intensity": 3, "raman_active": true, "kinetic_energy": "S 67%, Na 19%"}, {"frequency_cm-1": 207, "symmetry": "A′ (⊥ b)", "relative_intensity": 11, "raman_active": true, "kinetic_energy": "S 44%, Ge 37%"}, {"frequency_cm-1": 208, "symmetry": "A″ (∥ b)", "relative_intensity": 3, "raman_active": true, "kinetic_energy": "S 65%, Na 23%"}, {"frequency_cm-1": 235, "symmetry": "A″ (∥ b)", "relative_intensity": 26, "raman_active": true, "kinetic_energy": "S 86%"}, {"frequency_cm-1": 235, "symmetry": "A′ (⊥ b)", "relative_intensity": 3, "raman_active": true, "kinetic_energy": "S 86%"}, {"frequency_cm-1": 242, "symmetry": "A′ (⊥ b)", "relative_intensity": 13, "raman_active": true, "kinetic_energy": "S 86%"}, {"frequency_cm-1": 243, "symmetry": "A″ (∥ b)", "relative_intensity": 22, "raman_active": true, "kinetic_energy": "S 84%"}, {"frequency_cm-1": 263, "symmetry": "A′ (⊥ b)", "relative_intensity": 35, "raman_active": true, "kinetic_energy": "S 86%"}, {"frequency_cm-1": 270, "symmetry": "A″ (∥ b)", "relative_intensity": 6, "raman_active": true, "kinetic_energy": "S 85%"}, {"frequency_cm-1": 278, "symmetry": "A′ (⊥ b)", "relative_intensity": 9, "raman_active": true, "kinetic_energy": "S 89%"}, {"frequency_cm-1": 280, "symmetry": "A″ (∥ b)", "relative_intensity": 2, "raman_active": true, "kinetic_energy": "S 88%"}, {"frequency_cm-1": 325, "symmetry": "A′ (⊥ b)", "relative_intensity": 18, "raman_active": true, "kinetic_energy": "S 85%", "motion": "stretches Ge–S"}, {"frequency_cm-1": 329, "symmetry": "A″ (∥ b)", "relative_intensity": 4, "raman_active": true, "kinetic_energy": "S 81%, Ge 19%", "motion": "stretches Ge–S"}, {"frequency_cm-1": 338, "symmetry": "A′ (⊥ b)", "relative_intensity": 100, "raman_active": true, "kinetic_energy": "S 83%, Ge 17%", "motion": "stretches Ge–S"}, {"frequency_cm-1": 342, "symmetry": "A″ (∥ b)", "relative_intensity": 28, "raman_active": true, "kinetic_energy": "S 83%, Ge 17%", "motion": "stretches Ge–S"}, {"frequency_cm-1": 349, "symmetry": "A′ (⊥ b)", "relative_intensity": 43, "raman_active": true, "kinetic_energy": "S 71%, Ge 29%", "motion": "stretches Ge–S"}, {"frequency_cm-1": 368, "symmetry": "A″ (∥ b)", "relative_intensity": 26, "raman_active": true, "kinetic_energy": "S 82%, Ge 18%", "motion": "stretches Ge–S"}, {"frequency_cm-1": 375, "symmetry": "A″ (∥ b)", "relative_intensity": 15, "raman_active": true, "kinetic_energy": "S 81%, Ge 19%", "motion": "stretches Ge–S"}, {"frequency_cm-1": 376, "symmetry": "A′ (⊥ b)", "relative_intensity": 6, "raman_active": true, "kinetic_energy": "S 96%", "motion": "stretches Ge–S"}, {"frequency_cm-1": 390, "symmetry": "A″ (∥ b)", "relative_intensity": 47, "raman_active": true, "kinetic_energy": "S 72%, Ge 27%", "motion": "stretches Ge–S"}, {"frequency_cm-1": 391, "symmetry": "A′ (⊥ b)", "relative_intensity": 7, "raman_active": true, "kinetic_energy": "S 73%, Ge 27%", "motion": "stretches Ge–S"}, {"frequency_cm-1": 412, "symmetry": "A′ (⊥ b)", "relative_intensity": 92, "raman_active": true, "kinetic_energy": "S 66%, Ge 34%", "motion": "stretches Ge–S"}, {"frequency_cm-1": 413, "symmetry": "A″ (∥ b)", "relative_intensity": 3, "raman_active": true, "kinetic_energy": "S 73%, Ge 27%", "motion": "stretches Ge–S"}, {"frequency_cm-1": 416, "symmetry": "A′ (⊥ b)", "relative_intensity": 35, "raman_active": true, "kinetic_energy": "S 70%, Ge 30%", "motion": "stretches Ge–S"}, {"frequency_cm-1": 424, "symmetry": "A″ (∥ b)", "relative_intensity": 49, "raman_active": true, "kinetic_energy": "S 63%, Ge 36%", "motion": "stretches Ge–S"}, {"frequency_cm-1": 430, "symmetry": "A″ (∥ b)", "relative_intensity": 36, "raman_active": true, "kinetic_energy": "S 64%, Ge 35%", "motion": "stretches Ge–S"}, {"frequency_cm-1": 430, "symmetry": "A′ (⊥ b)", "relative_intensity": 7, "raman_active": true, "kinetic_energy": "S 65%, Ge 35%", "motion": "stretches Ge–S"}]}, "structure": {"cell": {"a": 7.338, "b": 12.692, "c": 11.657, "beta": 98.74}, "sites": [["Na", "4a", 0, 0.0091, 0], ["Na", "4a", 0.109, 0.3001, 0.6366], ["Cd", "4a", 0.1693, 0.2503, 0.2895], ["Ge", "4a", 0.0419, 0.6385, 0.512], ["Ge", "4a", 0.3565, 0.0234, 0.7637], ["S", "4a", 0.0962, 0.0553, 0.2746], ["S", "4a", 0.1125, 0.4327, 0.8468], ["S", "4a", 0.304, 0.3417, 0.1265], ["S", "4a", 0.3497, 0.1864, 0.8159], ["S", "4a", 0.3707, 0.2804, 0.485], ["S", "4a", 0.3908, -0.0012, 0.575]], "relaxed_in": "r²SCAN", "starting_structure": "a measured one from the Crystallography Open Database"}, "ground_state": {"method": "r²SCAN", "program": "dft", "energy_above_hull_meV_per_atom": 0, "magnetic_order": "none"}, "notes_on_the_results": {"notes": ["The second strongest line, at 412 cm⁻¹, is 92% as strong as the strongest, so a small error could make them change places.", "The Born charges, as means over directions and each element's atoms, are 1.24 for Na, 2.02 for Cd, 2.75 for Ge and −1.67 for S. A line's dipole needn't follow from the mean Born charges, since their principal values run from 1.42 to 2.72 for Cd, from 2.01 to 3.45 for Ge and from −2.65 to −0.89 for S."]}, "run_times": {"this_property": ["r²SCAN DFPT Γ-point phonons, permittivity and Born charges with their ground state (22 atoms, 30 k-points, further k-points of its own for the field's response): 86 s on 16 vCPUs (AMD EPYC)."]}}